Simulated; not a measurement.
{"formula": "Li3UN3", "space_group": "Pm-3m", "property": "refractive index and optical absorption", "method": {"name": "r²SCAN by independent particles, moved to HSE06's gap, without excitons, local fields, phonons or spin–orbit coupling", "program": "dft", "known_error": "In our tests on 54 crystals with direct gaps over 1.2 eV, it missed the refractive index measured below the gap by 3% on average, while Abbe numbers were about a quarter too high, and absorption near the edge was often only half the measured."}, "notes": ["The onsets share the error of HSE06's gap. In our three tests on gaps that end in an empty f level, HSE06 without spin–orbit coupling lay 0 to 1.1 eV above the measured optical gap.", "The remaining notes are on the crystal's structure and ground state.", "In our tests against measurement, r²SCAN bound U₂N₃ too strongly, by 0.12 to 0.15 eV per atom, though it had UN's formation energy right.", "The ground state's two gaps alone don't show whether spin–orbit coupling has inverted the bands.", "With spin–orbit coupling a gap in r²SCAN is usually too narrow, unless the bands are inverted, so it needn't be nearer the real one than the gap without."], "caution": "Some of these results are doubtful; see the notes after them.", "values": {"refractive_index_at_long_wavelengths": 2.79, "electronic_permittivity": 7.8, "refractive_index_at_589_nm": 3.32, "abbe_number": null, "onset_of_direct_absorption_at_1_per_μm_eV": 2.35, "onset_above_band_gap_eV": 1.34, "onset_of_direct_absorption_at_10_per_μm_eV": 2.44, "direct_absorption_at_589_nm_per_μm": 0.021, "efficiency_of_an_ideal_solar_cell_0.5_μm_thick_by_direct_absorption_percent": 5.4}, "structure": {"cell": {"a": 4.359}, "sites": [["Li", "3c", 0, 0.5, 0.5], ["U", "1a", 0, 0, 0], ["N", "3d", 0.5, 0, 0]], "relaxed_in": "r²SCAN", "starting_structure": "a calculated one from the Open Quantum Materials Database"}, "ground_state": {"method": "r²SCAN", "program": "dft", "energy_above_hull_meV_per_atom": 0, "magnetic_order": "none"}, "notes_on_the_results": {"notes": ["Every transition is moved up by 0.70 eV, which makes the least direct gap 1.01 eV, as in HSE06. That is also its band gap.", "The transition across r²SCAN's least direct gap, at R, is forbidden or nearly so: its Kane energy 2|p|²/m is under 0.01 eV. The first transition at that point whose mean Kane energy is 1 eV or more lies 1.34 eV higher.", "Direct absorption that is under 1 per μm, but can still matter in a thick piece, begins at the least direct gap of 1.01 eV.", "Up to 8 eV, the mean ε₂, smoothed by 0.1 eV, has peaks of 9.0 at 2.6 eV, 18 at 5.6 eV and 7.1 at 7.3 eV.", "Light of 589 nm lies above the direct gap, so the index there is the real part of a complex one, which we haven't tested and which can change fast with the wavelength. The index rises by 0.6692 from 656 to 486 nm, for an Abbe number of 3.5, which doesn't count, since the crystal absorbs at or near those wavelengths.", "Sunlight (AM1.5G) offers 47.7 mA/cm² above the band gap of 1.01 eV, of which a film 500 nm thick on a mirror, with no reflection at its front, absorbs 8.7. With only the radiative loss of a perfect absorber with that gap, a film's efficiency would be 5.4%. That is as uncertain as the absorption near the edge.", "The shift exceeds the gap that it corrects, so the strength of the absorption near the edge is uncertain. With an empty 5f shell, the real absorption can begin far under HSE06's gap. UO₃'s begins about 1 eV under it (Wei et al., Chem. Sci. 16, 6744, 2025), and uranyl salts absorb from 2.5 eV (Skrodzki et al., Sci. Rep. 8, 11629, 2018), though our HSE06 gives UO₂F₂ a gap of 5.0 eV. If p, d or f levels of uranium form a band edge, spin–orbit coupling mixes them, which can brighten a weak or forbidden transition, though not one that parity forbids. r²SCAN misplaces the f levels of uranium, so the transitions from or to them are unreliable.", "The remaining notes are on the crystal's structure and ground state.", "In r²SCAN, a gap as narrow as this crystal's is often half the real one, or less."]}, "run_times": {"this_property": ["HSE06 single point (7 atoms, 256 k-points): 14 s on 16 vCPUs (AMD EPYC).", "r²SCAN single point with independent-particle optics (7 atoms, 500 k-points, 51 bands, k·p interpolation between the k-points): 15 s on 4 vCPUs (AMD EPYC).", "r²SCAN single point with independent-particle optics (7 atoms, 500 k-points, 1 k-point for the optics, 21 empty bands): 4 s on 4 vCPUs (AMD EPYC).", "Together these used 5.0 vCPU-minutes."]}}